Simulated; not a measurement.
{"material": "amorphous Sn₇₃W₁₄Zn₁₃ oxide", "family": "amorphous oxide semiconductors", "design": {"base": "Sn", "second": "Zn", "second_percent": 13, "third": "W", "third_percent": 14, "fourth": null, "fourth_percent": 0}, "nominal_atomic_percent": {"O": 66.78, "Sn": 24.25, "W": 4.65, "Zn": 4.32}, "method": "The learned potential PET-MAD-S 1.6 cooled 6 melts of about 100 atoms (starting temperature 3200 to 3500 K) at 70 to 78 K/ps, with its pressure corrected to DFT's, to 45% of their starting temperature, and then to 300 K in a few ps. r²SCAN+rVV10 then relaxed each glass's atoms and volume at 0 K. Springs kept the hot anions from pairing. So fast a quench leaves more disorder than a real glass has, and the composition may really crystallise or unmix. VASP then calculated the cells in r²SCAN+rVV10 at one k-point, without spin. A cell counts as relaxed if no force is over 0.15 eV/Å. A learned potential proposes how the ions follow a strain or a field, and directions in which it slides are pinned. That can leave one cell's modulus a fifth too high. The moduli are Voigt's averages, an upper bound. Neighbours are counted within 1.32 times the cation's usual distance to its three nearest anions, and their means are over the cations. The mean bond length averages each kind of bond's median. The formation energy is from the elements' crystals and molecules, whose runs had their own cutoff and k-meshes, with no correction. The electrons' responses are plain r²SCAN's. ε∞ is from our DFT code, by perturbation theory on a 3×3×3 mesh, with the cells as VASP had relaxed them. The ions' part of κ is VASP's, with Born charges from a finite field at one k-point. The spectrum is VASP's, of independent electrons on a 3×3×3 mesh, with the empty bands raised by HSE06's shift. Tauc's line is fitted where α is 30,000 to 200,000 per cm, and no gap is given where it ends well below the cells' lowest transitions. The index is at 633 nm, from our DFT code's ε∞, with that spectrum's dispersion.", "check_against_measurements": {"summary": "Against measurements on dense films and bulk glasses of oxides and oxynitrides, this method's mean error, and its root-mean-square error in a change, were: density 1% low and 5% (45 cases); Young's modulus 18% low and 21% (29 cases); index 1% high and 3% (34 cases); dielectric constant κ 3% low and 37% (76 cases); Tauc gap 13% low and 23% (31 cases, and 1 with no value). Over amorphous materials of all sorts, they were 1% high and 2% for 50 bond lengths, and 1% high and 13% for 53 coordination numbers. No formation energy or thermal conductivity was compared. Those cases had ε∞ from VASP's finite field at one k-point, so the index and κ with our DFT code's ε∞ haven't been compared with measurements.", "properties": {"density": {"bar": "met", "least_change_taken_as_resolved": "12%"}, "Young's modulus": {"bar": "missed, with an error in a change of 21% (23% among films), against a bar of 11% and 64% for predicting no change", "least_change_taken_as_resolved": "26%"}, "refractive index": {"bar": "missed, with an error in a change of 4.1% among films, against a bar of 3.5% and 19% for predicting no change", "least_change_taken_as_resolved": "7%"}, "dielectric constant κ": {"bar": "missed, with an error in a change of 37% (45% among films), against a bar of 15% and 90% for predicting no change", "least_change_taken_as_resolved": "57%"}, "mean bond length": {"bar": "missed, with an error in a change of 2.7% among films, against a bar of 2% and 22% for predicting no change", "least_change_taken_as_resolved": "4%"}, "mean coordination number": {"bar": "missed, with an error in a change of 13% (15% among films), against a bar of 10% and 69% for predicting no change", "least_change_taken_as_resolved": "17%"}}}, "density_g_per_cm3": {"mean": 6.467, "standard_error": 0.046, "cells": 6}, "youngs_modulus_gpa": {"mean": 105.045, "standard_error": 6.122, "cells": 6}, "refractive_index": {"mean": 2.09, "standard_error": 0.014, "cells": 4}, "static_dielectric_constant": {"mean": 13.632, "standard_error": 0.738, "cells": 4}, "tauc_gap_ev": {"mean": 3.076, "standard_error": 0.05, "cells": 4}, "mean_coordination": {"mean": 5.54, "standard_error": 0.051, "cells": 6}, "mean_bond_length_angstrom": {"mean": 2.028, "standard_error": 0.003, "cells": 6}, "formation_energy_ev_per_atom": {"mean": -1.8, "standard_error": 0.006, "cells": 6}, "reuss_lower_bound_on_youngs_modulus_gpa": 93.471, "neighbours": {"O": {"Sn": {"number": 2.08, "median_distance_angstrom": 2.059}, "W": {"number": 0.368, "median_distance_angstrom": 1.849}, "Zn": {"number": 0.308, "median_distance_angstrom": 2.026}}, "Sn": {"O": {"number": 5.726, "median_distance_angstrom": 2.059}}, "W": {"O": {"number": 5.286, "median_distance_angstrom": 1.849}}, "Zn": {"O": {"number": 4.769, "median_distance_angstrom": 2.026}}}, "spectrum": {"note": "Near and below the gap it includes the defect states that so fast a quench leaves.", "photon_energy_ev": [2.1, 2.6, 3.1, 3.6, 4.1, 4.6, 5.1, 5.6, 6.1], "epsilon_2": [0.0, 0.001, 0.039, 0.255, 0.676, 1.226, 1.793, 2.542, 3.027]}, "notes_on_the_results": {"remarks": ["HSE06's highest filled and lowest empty levels at Γ, which may be a defect's, lie 2.76, 2.86, 2.66, 2.98 eV apart in the cells. It puts the six levels on each side of the gap 1.14 eV further apart, on average, than r²SCAN does.", "Tauc's line is fitted to the cells' mean r²SCAN spectrum of independent electrons, raised by that much, where α is 30,000 to 200,000 cm⁻¹. α first reaches 10,000 cm⁻¹ at 3.45 eV and 100,000 cm⁻¹ at 4.45 eV.", "The cells' own indices are 2.120, 2.103, 2.055, 2.080, and those cells' mean density is 6.450 g/cm³."]}, "run_times": ["r²SCAN response to a field in our DFT code, 4 runs (100 to 101 atoms): 30 to 32 s each on one H100."]}